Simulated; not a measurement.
{"material": "amorphous HfSiO₄", "defect": "Ti in place of Si", "method": "These results are calculated by density functional theory, in the hybrid HSE06 unless a key names another functional. The film is modelled by 6 periodic cells, with no surface, which were chosen from 8 for a low energy, a wide gap and few dangling bonds. First the learned potential PET-MAD-S 1.6 quenched them from the melt at about 70 K/ps, with springs to keep hot anions from pairing. r²SCAN then aged each by keeping whichever of over 100 local disturbances lowered it, and r²SCAN+rVV10 relaxed it to zero stress. Plain r²SCAN then relaxed its atoms once more. Each site is a random Si atom of a cell. The film only relaxes about the defect, and isn't melted or annealed with it, so an impurity that was there during growth may be bonded otherwise. Our plane-wave PAW DFT code relaxed each charge at fixed volume and spin, first in r²SCAN (500 eV) from distorted starts and from the neighbouring charges' structures, and then in HSE06 (450 eV) from the best of those, at Γ. Spin–orbit coupling and zero-point motion are left out. Charged cells have Kumagai and Oba's correction, and vertical levels that of Gake et al., both in our own code, with the film's dielectric constants from perturbation theory in r²SCAN, at Γ in one to three of its cells.", "known_error": "In our tests, mostly on vacancies, H and main-group guests in oxides and nitrides, a site's thermodynamic level in HSE06 moved by 0.05 eV in VASP at the same structures (root mean square), by 0.2 in a cell four times as large, and by 0.2 with 60% more starts, which moved a mean of six sites by 0.1. Most hardly moved, and a few by 1 eV or more. Those starts moved HSE06's vertical levels by 0.4 eV, and formation energies in both HSE06 and r²SCAN by 0.2, apart from two sites in Si₃N₄. Where we compared them, HSE06's gaps of such cells lay from about 1.5 eV under measured ones (SiO₂ and AlN) to about 1 over (Nb₂O₅), so whether a level near an edge is in a real film's gap isn't settled.", "check_against_measurements": "In HSE06, eleven vertical levels in amorphous oxides were 0.9 eV from measured absorption, photoemission and detrapping energies (root mean square), which misses our bar of 0.6, though an absorption also has the attraction that these leave out. The error in a change was 1.2 eV, against 2.1 for predicting none. HSE06's thermodynamic levels in two silicate glasses failed against redox potentials in melts: under 80% of pairs were in order, and changes were worse than predicting none. A melt compensates each charge and these cells don't, and the errors follow the defect's charge, by about 1 eV for each unit.", "definitions": "A level is the Fermi level at which two relaxed charges are equal in energy, whatever barrier lies between them. A vertical level keeps the atoms of its first charge, and has no attraction between electron and hole. Each method's edges are its own highest filled and lowest empty levels of the same cell with nothing added. They can be tail states, and they and the film's own traps can lie on the miscoordinated atoms that a fast quench leaves. U is the level at which a charge gains an electron less that at which it loses one. It is given only at sites where every carrier is on or beside the defect, and the spin on the Ti changes in both steps with no bond between anions made or broken, so its mean needn't be the difference of the mean levels. A carrier counts as spread if under about half of it lies in a sphere of 15 atoms' volume. So small a cell can't hold a shallow, hydrogen-like state. A state with no unpaired electron is spin-restricted. Each method has its own state of each charge, which is the lowest that it found, except that one with a spread carrier has to be 0.7 eV lower to count, and one with a carrier trapped elsewhere 0.5 eV. Charges that weren't tried can be lower, as the film itself can trap further carriers. A bond is any contact within 0.45 Å of the covalent radii's sum that no third atom bridges at over 80°. Formation energies have the Fermi level at the method's own valence edge, and exchange atoms with ω-Ti and Si. They leave out what the glass itself gained, where undoing the defect shows a gain. If the Ti held all the change, its formal valence would be the charge plus 4. An atom's spin or share is that in its Voronoi cell.", "charges_tried": ["+1", "0", "−1", "−2"], "site": "2 of 6", "place_angstrom": [3.6, 4.21, 7.48], "bonds_of_the_Si_that_was_there_in_r2scan": "O at 1.57, O at 1.61, O at 1.64, O at 1.68 Å", "the_host_cells_atoms_by_number_of_bonds_in_r2scan": {"Hf": {"5": 3, "6": 8, "7": 5, "8": 2}, "O": {"2": 35, "3": 32, "4": 5}, "Si": {"4": 18}}, "structure_before_relaxing_made_from_the_r2scan_host": {"lattice_angstrom": [[11.216, -0.168, -0.146], [-0.168, 11.274, -0.493], [-0.139, -0.49, 11.715]], "positions_angstrom": {"Hf1": [1.93, 1.25, 8.39], "Hf2": [2.91, 9.06, 1.54], "Hf3": [10.09, 8.39, 4.92], "Hf4": [0.16, 4.84, 1.02], "Hf5": [9.53, 5.81, 10.0], "Hf6": [2.87, 10.13, 9.76], "Hf7": [6.29, 4.38, 2.33], "Hf8": [3.73, 6.86, 9.02], "Hf9": [10.75, 9.46, 1.72], "Hf10": [5.75, 0.67, 1.84], "Hf11": [1.45, 8.65, 7.02], "Hf12": [9.83, 2.53, 3.53], "Hf13": [9.43, 9.12, 8.58], "Hf14": [6.83, 5.53, 8.17], "Hf15": [1.08, 7.36, 10.75], "Hf16": [6.08, 7.21, 0.32], "Hf17": [0.97, 0.13, 5.03], "Hf18": [6.47, 8.53, 9.3], "O19": [9.74, 5.62, 2.14], "O20": [7.27, 0.01, 6.18], "O21": [1.06, 9.47, 5.3], "O22": [1.35, 10.7, 2.19], "O23": [5.61, 6.73, 10.04], "O24": [9.31, 8.12, 2.23], "O25": [11.22, 6.27, -0.28], "O26": [7.49, 9.39, 7.6], "O27": [4.58, 8.04, 1.12], "O28": [2.6, 1.83, 1.89], "O29": [9.45, 2.21, 8.17], "O30": [4.78, 4.81, 3.42], "O31": [7.71, 4.03, 3.76], "O32": [6.89, 4.81, 6.34], "O33": [3.09, 2.79, 7.92], "O34": [0.94, 1.02, 6.74], "O35": [7.64, 3.45, 0.33], "O36": [2.51, 5.75, 4.5], "O37": [10.19, -0.3, 8.95], "O38": [7.93, 9.89, 9.94], "O39": [8.47, 1.25, 4.09], "O40": [7.17, 4.47, 9.86], "O41": [9.7, 3.88, 11.03], "O42": [3.83, 0.64, 9.33], "O43": [7.16, 6.43, 2.04], "O44": [5.62, 9.14, 5.75], "O45": [0.48, 1.97, 9.48], "O46": [6.55, 2.37, 5.43], "O47": [9.89, 2.95, 1.48], "O48": [4.76, 4.96, 8.35], "O49": [11.25, 4.01, 7.08], "O50": [0.69, 6.78, 6.68], "O51": [2.0, 0.77, -0.49], "O52": [8.05, 7.11, 8.97], "O53": [5.71, 2.35, 10.27], "O54": [11.26, 1.35, 3.76], "O55": [1.95, -0.84, 8.53], "O56": [7.51, 0.28, 1.08], "O57": [3.42, 7.96, 6.87], "O58": [9.55, 10.2, 0.39], "O59": [0.28, 7.05, 3.86], "O60": [8.51, 6.8, -0.02], "O61": [8.97, 4.82, 8.13], "O62": [2.76, 0.8, 4.42], "O63": [4.92, 6.66, 5.15], "O64": [4.0, 4.26, 5.93], "O65": [10.4, 7.92, 9.88], "O66": [4.52, 8.95, 9.31], "O67": [2.79, 6.28, 10.58], "O68": [2.41, 8.95, 11.32], "O69": [0.91, 8.43, 1.08], "O70": [9.02, 3.35, 5.86], "O71": [3.8, 10.9, 1.83], "O72": [0.2, 5.91, 9.16], "O73": [5.77, 7.29, 7.58], "O74": [6.1, 0.27, 3.76], "O75": [1.98, 8.13, 9.0], "O76": [10.45, 9.96, 3.64], "O77": [1.57, 5.7, 2.08], "O78": [9.32, 1.36, 10.7], "O79": [4.89, 0.57, -0.14], "O80": [2.42, 5.34, 7.86], "O81": [9.3, 6.49, 4.73], "O82": [10.82, 4.25, 3.93], "O83": [3.54, 2.85, -0.38], "O84": [6.97, 9.04, -0.13], "O85": [8.25, 8.99, 5.14], "O86": [5.72, 2.57, 1.97], "O87": [-0.79, 8.85, 7.06], "O88": [5.74, 5.06, 0.31], "O89": [2.63, 7.98, 3.17], "O90": [1.11, 3.29, 0.37], "Si91": [7.08, 0.92, 4.85], "Si92": [2.23, 2.15, 0.32], "Si93": [10.29, 5.73, 3.76], "Si94": [9.19, 3.06, 0.0], "Si95": [7.47, 3.69, 5.36], "Si96": [4.91, 7.8, 6.26], "Si97": [8.21, -0.95, 0.35], "Si98": [8.7, 6.79, 1.59], "Si99": [6.42, 3.61, 10.97], "Si100": [4.05, 5.35, 4.75], "Si101": [7.13, 9.71, 6.02], "Si102": [10.17, 1.27, 9.29], "Si103": [1.81, 6.64, 3.36], "Si104": [4.61, 1.87, -1.09], "Si105": [2.7, 0.56, 2.85], "Si106": [0.77, 5.55, 7.69], "Si107": [9.69, 3.58, 7.34], "Ti108": [3.6, 4.21, 7.48]}}, "gap_in_hse06_ev": 6.01, "gap_in_r2scan_ev": 4.84, "levels": [{"charges": "+1/0", "above_valence_edge_in_hse06_ev": 0.67, "below_conduction_edge_in_hse06_ev": 5.34, "above_valence_edge_in_r2scan_ev": 0.03, "notes_on_hse06": ["Here a carrier lies mainly on the film's atoms beyond the defect's first neighbours at charge +1, in a trap that the film has anyway or that the defect made."]}, {"charges": "0/−1", "above_valence_edge_in_hse06_ev": 4.6, "below_conduction_edge_in_hse06_ev": 1.41, "above_valence_edge_in_r2scan_ev": 4.01}, {"charges": "−1/−2", "above_valence_edge_in_hse06_ev": 6.28, "below_conduction_edge_in_hse06_ev": -0.27, "above_valence_edge_in_r2scan_ev": 5.16, "notes_on_hse06": ["Here it lies above the conduction edge, so charge −2 is at best metastable."]}], "vertical_levels": [{"from_charge": "0", "to_charge": "−1", "above_valence_edge_in_hse06_ev": 6.08, "below_conduction_edge_in_hse06_ev": -0.07, "notes_on_hse06": ["Here it lies within the conduction band."]}, {"from_charge": "−1", "to_charge": "0", "above_valence_edge_in_hse06_ev": 3.13, "below_conduction_edge_in_hse06_ev": 2.88}, {"from_charge": "−2", "to_charge": "−1", "above_valence_edge_in_hse06_ev": 3.64, "below_conduction_edge_in_hse06_ev": 2.37}], "u_by_charge_in_hse06_ev": {"−1": 1.68}, "states_in_hse06": [{"charge": "+1", "unpaired_electrons": 1, "carriers": "some trapped elsewhere in the film", "lowest_of_the_charges_tried_at_fermi_levels": "below 0.67 eV", "formation_energy_in_r2scan_ev": -0.3, "correction_included_in_hse06_ev": 0.22, "bonds_of_the_added_Ti": "O at 1.71, O at 1.79, O at 1.82, O at 1.87 Å", "atoms_with_most_spin": [{"atom": "O25", "spin": 0.53, "from_the_added_atom_angstrom": 6.1, "bonds": "Hf at 2.09, Hf at 2.09, Hf at 2.29 Å"}, {"atom": "O69", "spin": 0.4, "from_the_added_atom_angstrom": 7.2, "bonds": "Hf at 2.08, Hf at 2.13, Hf at 2.35 Å"}], "other_minima": [{"uncorrected_energy_over_this_in_hse06_ev": 0.48, "unpaired_electrons": 1}, {"uncorrected_energy_over_this_in_hse06_ev": 0.93, "unpaired_electrons": 1}], "unpaired_electrons_tried_in_either_method": [1], "starts": {"HSE06": 3, "r²SCAN": 9}, "largest_force_ev_per_angstrom": 0.043, "relaxed_positions_of_atoms_that_moved_over_0.15_angstrom": {"Hf1": [1.81, 1.13, 8.55], "Hf4": [0.18, 4.78, 1.18], "O22": [1.31, 10.59, 2.09], "O25": [11.25, 6.36, -0.1], "O28": [2.54, 1.69, 1.79], "O30": [4.74, 5.0, 3.19], "O33": [3.02, 2.55, 7.85], "O34": [0.87, 0.92, 6.85], "O41": [9.79, 3.99, 11.15], "O45": [0.38, 2.12, 9.47], "O51": [1.95, 0.86, -0.72], "O64": [4.1, 4.17, 5.64], "O69": [0.78, 8.3, 0.98], "O78": [9.24, 1.49, 10.67], "O82": [10.88, 4.26, 3.79], "Si100": [4.1, 5.41, 4.6], "Ti108": [3.63, 4.06, 7.36]}}, {"charge": "0", "unpaired_electrons": 0, "lowest_of_the_charges_tried_at_fermi_levels": "above 0.67 eV and below 4.60 eV", "formation_energy_in_r2scan_ev": -0.27, "bonds_of_the_added_Ti": "O at 1.71, O at 1.79, O at 1.82, O at 1.87 Å", "unpaired_electrons_tried_in_either_method": [0], "starts": {"HSE06": 1, "r²SCAN": 8}, "largest_force_ev_per_angstrom": 0.031, "relaxed_positions_of_atoms_that_moved_over_0.15_angstrom": {"Hf1": [1.81, 1.13, 8.54], "O30": [4.76, 4.99, 3.2], "O33": [3.01, 2.56, 7.88], "O45": [0.36, 2.08, 9.47], "O51": [1.97, 0.87, -0.71], "O64": [4.11, 4.16, 5.64], "Si100": [4.09, 5.39, 4.6], "Ti108": [3.63, 4.08, 7.37]}}, {"charge": "−1", "unpaired_electrons": 1, "carriers": "on or beside the defect", "lowest_of_the_charges_tried_at_fermi_levels": "above 4.60 eV", "formation_energy_in_r2scan_ev": 3.74, "correction_included_in_hse06_ev": 0.09, "bonds_of_the_added_Ti": "O at 1.77, O at 1.86, O at 1.97, O at 2.02 Å", "atoms_with_most_spin": [{"atom": "Ti108", "spin": 0.91}], "unpaired_electrons_tried_in_either_method": [1], "starts": {"HSE06": 1, "r²SCAN": 12}, "largest_force_ev_per_angstrom": 0.02, "relaxed_positions_of_atoms_that_moved_over_0.15_angstrom": {"Hf1": [1.75, 1.11, 8.51], "Hf8": [3.73, 6.7, 9.01], "O30": [4.78, 5.15, 3.08], "O33": [2.89, 2.45, 7.75], "O34": [0.73, 0.84, 6.84], "O45": [0.34, 2.07, 9.51], "O51": [1.96, 0.83, -0.65], "O64": [4.29, 4.16, 5.48], "Si100": [4.15, 5.43, 4.54], "Ti108": [3.68, 3.94, 7.22]}}, {"charge": "−2", "unpaired_electrons": 0, "carriers": "on or beside the defect", "formation_energy_in_r2scan_ev": 8.9, "correction_included_in_hse06_ev": 0.54, "bonds_of_the_added_Ti": "O at 1.79, O at 1.83, O at 1.83, O at 2.03 Å", "other_minima": [{"uncorrected_energy_over_this_in_hse06_ev": -0.24, "unpaired_electrons": 2, "carriers": "some trapped elsewhere in the film"}, {"uncorrected_energy_over_this_in_hse06_ev": 0.13, "unpaired_electrons": 0}], "unpaired_electrons_tried_in_either_method": [0, 2], "starts": {"HSE06": 3, "r²SCAN": 15}, "largest_force_ev_per_angstrom": 0.026, "relaxed_positions_of_atoms_that_moved_over_0.15_angstrom": {"Hf1": [1.78, 1.21, 8.65], "Hf5": [9.36, 5.65, 9.98], "Hf14": [6.53, 5.23, 8.14], "O28": [2.52, 1.74, 1.79], "O29": [9.31, 2.21, 8.09], "O32": [6.96, 4.94, 6.18], "O33": [2.78, 2.81, 8.37], "O35": [7.69, 3.51, 0.48], "O37": [10.07, -0.24, 8.88], "O40": [7.3, 4.5, 9.99], "O45": [0.24, 2.06, 9.55], "O48": [5.52, 3.62, 8.09], "O51": [2.01, 0.96, -0.76], "O52": [8.25, 7.22, 9.11], "O53": [5.87, 2.24, 10.44], "O65": [10.65, 8.4, 9.98], "O68": [2.34, 9.08, 11.31], "O72": [-0.01, 6.1, 9.11], "O78": [9.12, 1.36, 10.69], "O80": [2.35, 5.45, 8.03], "O90": [1.21, 3.4, 0.32], "Si102": [9.99, 1.3, 9.27], "Ti108": [3.81, 4.09, 7.65]}}]}